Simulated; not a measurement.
{"formula": "Ba2YInSe5", "space_group": "Cmc2_1", "property": "relaxed structure and ground state", "method": {"name": "PBE", "program": "dft", "in_general": "The crystal is relaxed with density functional theory in a plane-wave PAW code, using PBE, a GGA functional, with spin. DFT starts from a learned potential's guess (PET-MAD or PET-OMat) where that lies near the starting structure, and from the starting structure too where the guess goes far. A few collinear magnetic orders are tried wherever a moment survives, and the relaxation keeps the starting symmetry unless such an order lowers it. All this is at 0 K, for perfectly ordered crystals, without zero-point energy, spin–orbit coupling, a Hubbard U or long-range dispersion forces."}, "structure": {"cell": {"a": 4.301, "b": 19.141, "c": 13.449}, "sites": [["Ba", "4a", 0, 0.1182, 0], ["Ba", "4a", 0, 0.1315, 0.3663], ["Y", "4a", 0, 0.2109, 0.6618], ["In", "4a", 0, 0.4454, 0.2437], ["Se", "4a", 0, 0.0517, 0.629], ["Se", "4a", 0, 0.2908, 0.022], ["Se", "4a", 0, 0.3117, 0.3104], ["Se", "4a", 0, 0.355, 0.68], ["Se", "4a", 0, 0.4961, 0.9142]], "relaxed_in": "PBE", "starting_structure": "a measured one from the Crystallography Open Database", "before_relaxation": {"space_group": "Cmc2_1", "cell": {"a": 4.252, "b": 18.74, "c": 13.271}, "sites": [["Ba", "4a", 0, 0.1171, 0], ["Ba", "4a", 0, 0.1325, 0.3682], ["Y", "4a", 0, 0.211, 0.6635], ["In", "4a", 0, 0.4481, 0.2447], ["Se", "4a", 0, 0.0502, 0.6319], ["Se", "4a", 0, 0.291, 0.0235], ["Se", "4a", 0, 0.313, 0.3119], ["Se", "4a", 0, 0.357, 0.6816], ["Se", "4a", 0, 0.4951, 0.9156]]}}, "values": {"volume_Å3_per_atom": 30.76, "density_g_per_cm3": 5.24, "formation_energy_eV_per_atom": -1.655, "band_gap_eV": 1.17, "least_direct_gap_eV": 1.17, "magnetic_order": "none"}, "measured": ["Measured at 153 K: a = 4.252 Å, b = 18.740 Å and c = 13.271 Å (Yin et al., Inorganic Chemistry, 2012; COD 4329518). The relaxed volume is 4.7% larger. In the measured cell, the relaxed fractional coordinates put every atom within 0.06 Å of its measured place."], "notes_on_the_results": {"notes": ["Relaxed Ba₂YInSe₅: space group Cmc2_1, 18 atoms in the primitive cell, 30.76 Å³ per atom, 5.24 g/cm³", "Neighbours: Ba1 and Ba2 have 8 Se at 3.28 to 3.85 Å. Y has 6 Se at 2.77 to 3.08 Å [YSe₆ octahedron, uneven bonds, angles 84 to 98°]. In has 4 Se (1 at 2.55, 2 at 2.65 and 1 at 2.71 Å) [InSe₄, with angles of 97, 102, 109 and 121°]. Se1 has 2 In at 2.65 Å (109° apart), 1 Y at 3.08 Å and 2 Ba at 3.69 and 3.85 Å. Se2 has 2 Y at 2.86 Å (98° apart) and 3 Ba (1 at 3.32 and 2 at 3.35 Å). Se3 has 1 In at 2.71 Å, 2 Y at 2.97 Å and 3 Ba (1 at 3.53 and 2 at 3.60 Å). Se4 has 1 Y at 2.77 Å and 4 Ba (2 at 3.28 and 2 at 3.31 Å). Se5 has 1 In at 2.55 Å and 4 Ba (2 at 3.32 and 2 at 3.38 Å). The shortest Y–In distance is 3.85 Å.", "Formation energy: −1.655 eV per atom, from bcc Ba (space group Im-3m), hcp Y (space group P6_3/mmc), tetragonal In (space group I4/mmm) and trigonal Se (space group P3_121).", "Magnetism: no moments survive from a start with parallel spins.", "Band gap (PBE): 1.17 eV, direct, at Γ."]}, "run_times": {"this_calculation": ["PBE single point, 2 runs (18 atoms): 46 s (80 k-points) and 47 s (20 k-points, spin-polarised) on 4 vCPUs (AMD EPYC).", "PBE relaxation (18 atoms, 20 k-points, 8 steps): 44 s on 4 vCPUs (AMD EPYC).", "PBE single point with band energies (18 atoms, 20 k-points, bands at 54 k-points): 41 s on 16 vCPUs (Intel Xeon).", "PBE single point with band energies (18 atoms, 20 k-points, bands at 5 k-points): 21 s on 4 vCPUs (AMD EPYC).", "Together these used 21 vCPU-minutes."]}}